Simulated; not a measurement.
{"formula": "KSmP2S6", "space_group": "P2_1", "property": "infrared spectrum", "method": {"name": "r²SCAN, from the harmonic vibrations at Γ and the Born charges", "program": "our DFT code", "known_error": "In our tests of r²SCAN on 200 measured infrared and Raman lines of 41 crystals, half of the frequencies were within 1.6% and nine in ten within 7%, soft ones worst, but no intensity was compared with a measurement; none of those tests used our PAW files with 4f in the core."}, "notes": ["By symmetry, the optical modes are 29A + 28B, seen in both Raman and infrared spectra.", "Only a few kinds of bond are examined in naming a mode's motion, so it may also stretch others.", "The lines are at their harmonic, transverse frequencies. Stability away from Γ wasn't calculated. Intensities are areas, averaged over directions and for a mole of the formula as it's written. A relative one has the largest as 100. Brackets give the direction of the field that is absorbed. Only the main shares of the kinetic energy are given.", "The remaining notes are on the crystal's structure and ground state.", "Sm is calculated as trivalent, with its 4f electrons held in the core, so their moment and levels are left out. Its PAW file is pslibrary's, regenerated with an added f projector that was set by agreement with VASP.", "Sm's empty 4f level may really lie below the conduction band, and narrow the gap.", "The gap in r²SCAN is usually too narrow, unless a real 4f level lies inside it."], "structure": {"cell": {"a": 6.544, "b": 7.438, "c": 10.055, "beta": 92.9}, "sites": [["K", "2a", 0.1908, 0, 0.5008], ["Sm", "2a", 0.2866, 0.2254, 0.9972], ["P", "2a", 0.1729, 0.714, 0.8298], ["P", "2a", 0.3002, 0.4917, 0.7098], ["S", "2a", 0.0953, 0.2999, 0.2512], ["S", "2a", 0.0974, 0.2919, 0.7318], ["S", "2a", 0.1344, 0.5992, 0.0124], ["S", "2a", 0.3322, 0.5789, 0.5268], ["S", "2a", 0.3986, 0.9059, 0.8344], ["S", "2a", 0.4445, 0.923, 0.1728]], "relaxed_in": "r²SCAN", "starting_structure": "a calculated one from the Open Quantum Materials Database"}, "values": {"infrared_active_lines": 57, "strongest_line_cm-1": 657, "its_intensity_km_per_mol": 442, "total_intensity_km_per_mol": 2790, "highest_polar_longitudinal_frequency_cm-1": 674, "lines": [{"frequency_cm-1": 60, "symmetry": "B (⊥ b)", "relative_intensity": 1, "raman_active": true, "kinetic_energy": "K 43%, S 40%"}, {"frequency_cm-1": 63, "symmetry": "A (∥ b)", "relative_intensity": 0, "raman_active": true, "kinetic_energy": "K 48%, S 36%"}, {"frequency_cm-1": 75, "symmetry": "A (∥ b)", "relative_intensity": 0, "raman_active": true, "kinetic_energy": "S 39%, Sm 28%, K 28%"}, {"frequency_cm-1": 78, "symmetry": "A (∥ b)", "relative_intensity": 0, "raman_active": true, "kinetic_energy": "K 63%, S 20%, Sm 16%"}, {"frequency_cm-1": 80, "symmetry": "A (∥ b)", "relative_intensity": 0, "raman_active": true, "kinetic_energy": "Sm 55%, S 26%"}, {"frequency_cm-1": 81, "symmetry": "B (⊥ b)", "relative_intensity": 4, "raman_active": true, "kinetic_energy": "Sm 41%, S 37%"}, {"frequency_cm-1": 91, "symmetry": "B (⊥ b)", "relative_intensity": 4, "raman_active": true, "kinetic_energy": "S 41%, K 30%, Sm 22%"}, {"frequency_cm-1": 92, "symmetry": "A (∥ b)", "relative_intensity": 0, "raman_active": true, "kinetic_energy": "Sm 59%, K 28%"}, {"frequency_cm-1": 99, "symmetry": "B (⊥ b)", "relative_intensity": 11, "raman_active": true, "kinetic_energy": "K 65%, S 16%, Sm 15%"}, {"frequency_cm-1": 107, "symmetry": "A (∥ b)", "relative_intensity": 0, "raman_active": true, "kinetic_energy": "S 64%, Sm 24%"}, {"frequency_cm-1": 107, "symmetry": "B (⊥ b)", "relative_intensity": 4, "raman_active": true, "kinetic_energy": "K 59%, S 37%"}, {"frequency_cm-1": 114, "symmetry": "B (⊥ b)", "relative_intensity": 3, "raman_active": true, "kinetic_energy": "S 52%, K 29%"}, {"frequency_cm-1": 117, "symmetry": "A (∥ b)", "relative_intensity": 11, "raman_active": true, "kinetic_energy": "K 47%, S 33%"}, {"frequency_cm-1": 119, "symmetry": "A (∥ b)", "relative_intensity": 14, "raman_active": true, "kinetic_energy": "S 45%, K 27%, P 17%"}, {"frequency_cm-1": 120, "symmetry": "B (⊥ b)", "relative_intensity": 5, "raman_active": true, "kinetic_energy": "S 59%, Sm 30%"}, {"frequency_cm-1": 125, "symmetry": "A (∥ b)", "relative_intensity": 5, "raman_active": true, "kinetic_energy": "S 72%, P 17%"}, {"frequency_cm-1": 128, "symmetry": "B (⊥ b)", "relative_intensity": 21, "raman_active": true, "kinetic_energy": "S 48%, K 23%, Sm 18%"}, {"frequency_cm-1": 140, "symmetry": "A (∥ b)", "relative_intensity": 0, "raman_active": true, "kinetic_energy": "S 69%, K 20%"}, {"frequency_cm-1": 141, "symmetry": "B (⊥ b)", "relative_intensity": 6, "raman_active": true, "kinetic_energy": "S 75%"}, {"frequency_cm-1": 149, "symmetry": "A (∥ b)", "relative_intensity": 0, "raman_active": true, "kinetic_energy": "S 81%"}, {"frequency_cm-1": 152, "symmetry": "B (⊥ b)", "relative_intensity": 13, "raman_active": true, "kinetic_energy": "S 46%, Sm 42%", "motion": "stretches Sm–S"}, {"frequency_cm-1": 155, "symmetry": "B (⊥ b)", "relative_intensity": 0, "raman_active": true, "kinetic_energy": "S 85%", "motion": "turns P₂S₆ groups"}, {"frequency_cm-1": 157, "symmetry": "A (∥ b)", "relative_intensity": 0, "raman_active": true, "kinetic_energy": "S 83%"}, {"frequency_cm-1": 167, "symmetry": "A (∥ b)", "relative_intensity": 6, "raman_active": true, "kinetic_energy": "S 79%", "motion": "bends P₂S₆ groups"}, {"frequency_cm-1": 170, "symmetry": "B (⊥ b)", "relative_intensity": 4, "raman_active": true, "kinetic_energy": "S 84%", "motion": "bends P₂S₆ groups"}, {"frequency_cm-1": 176, "symmetry": "B (⊥ b)", "relative_intensity": 3, "raman_active": true, "kinetic_energy": "S 87%", "motion": "bends P₂S₆ groups"}, {"frequency_cm-1": 177, "symmetry": "A (∥ b)", "relative_intensity": 0, "raman_active": true, "kinetic_energy": "S 85%", "motion": "bends P₂S₆ groups"}, {"frequency_cm-1": 196, "symmetry": "B (⊥ b)", "relative_intensity": 2, "raman_active": true, "kinetic_energy": "S 88%", "motion": "bends P₂S₆ groups"}, {"frequency_cm-1": 196, "symmetry": "A (∥ b)", "relative_intensity": 0, "raman_active": true, "kinetic_energy": "S 89%", "motion": "bends P₂S₆ groups"}, {"frequency_cm-1": 205, "symmetry": "A (∥ b)", "relative_intensity": 2, "raman_active": true, "kinetic_energy": "S 95%", "motion": "bends P₂S₆ groups"}, {"frequency_cm-1": 212, "symmetry": "B (⊥ b)", "relative_intensity": 0, "raman_active": true, "kinetic_energy": "S 94%", "motion": "bends P₂S₆ groups"}, {"frequency_cm-1": 231, "symmetry": "A (∥ b)", "relative_intensity": 0, "raman_active": true, "kinetic_energy": "S 91%", "motion": "bends P₂S₆ groups"}, {"frequency_cm-1": 234, "symmetry": "B (⊥ b)", "relative_intensity": 9, "raman_active": true, "kinetic_energy": "S 88%", "motion": "bends P₂S₆ groups"}, {"frequency_cm-1": 238, "symmetry": "A (∥ b)", "relative_intensity": 0, "raman_active": true, "kinetic_energy": "S 91%", "motion": "bends P₂S₆ groups"}, {"frequency_cm-1": 251, "symmetry": "B (⊥ b)", "relative_intensity": 11, "raman_active": true, "kinetic_energy": "S 89%", "motion": "bends P₂S₆ groups"}, {"frequency_cm-1": 258, "symmetry": "B (⊥ b)", "relative_intensity": 15, "raman_active": true, "kinetic_energy": "S 81%, P 17%", "motion": "bends P₂S₆ groups"}, {"frequency_cm-1": 259, "symmetry": "A (∥ b)", "relative_intensity": 1, "raman_active": true, "kinetic_energy": "S 92%", "motion": "bends P₂S₆ groups"}, {"frequency_cm-1": 260, "symmetry": "A (∥ b)", "relative_intensity": 0, "raman_active": true, "kinetic_energy": "S 80%, P 19%", "motion": "bends P₂S₆ groups"}, {"frequency_cm-1": 265, "symmetry": "B (⊥ b)", "relative_intensity": 3, "raman_active": true, "kinetic_energy": "S 83%", "motion": "bends P₂S₆ groups"}, {"frequency_cm-1": 280, "symmetry": "B (⊥ b)", "relative_intensity": 11, "raman_active": true, "kinetic_energy": "S 79%, P 21%", "motion": "bends P₂S₆ groups"}, {"frequency_cm-1": 281, "symmetry": "A (∥ b)", "relative_intensity": 10, "raman_active": true, "kinetic_energy": "S 81%, P 18%", "motion": "bends P₂S₆ groups"}, {"frequency_cm-1": 291, "symmetry": "A (∥ b)", "relative_intensity": 32, "raman_active": true, "kinetic_energy": "S 64%, P 34%", "motion": "bends P₂S₆ groups"}, {"frequency_cm-1": 292, "symmetry": "B (⊥ b)", "relative_intensity": 11, "raman_active": true, "kinetic_energy": "S 72%, P 27%", "motion": "bends P₂S₆ groups"}, {"frequency_cm-1": 379, "symmetry": "B (⊥ b)", "relative_intensity": 3, "raman_active": true, "kinetic_energy": "S 79%, P 21%", "motion": "stretches P–P"}, {"frequency_cm-1": 380, "symmetry": "A (∥ b)", "relative_intensity": 3, "raman_active": true, "kinetic_energy": "S 78%, P 22%", "motion": "stretches P–P"}, {"frequency_cm-1": 439, "symmetry": "A (∥ b)", "relative_intensity": 22, "raman_active": true, "kinetic_energy": "S 77%, P 23%", "motion": "stretches P–S symmetrically"}, {"frequency_cm-1": 444, "symmetry": "B (⊥ b)", "relative_intensity": 12, "raman_active": true, "kinetic_energy": "S 78%, P 22%", "motion": "stretches P–S symmetrically"}, {"frequency_cm-1": 532, "symmetry": "B (⊥ b)", "relative_intensity": 61, "raman_active": true, "kinetic_energy": "P 72%, S 28%", "motion": "stretches P–S"}, {"frequency_cm-1": 539, "symmetry": "A (∥ b)", "relative_intensity": 9, "raman_active": true, "kinetic_energy": "P 71%, S 28%", "motion": "stretches P–S"}, {"frequency_cm-1": 544, "symmetry": "A (∥ b)", "relative_intensity": 24, "raman_active": true, "kinetic_energy": "P 65%, S 35%", "motion": "stretches P–S antisymmetrically"}, {"frequency_cm-1": 555, "symmetry": "B (⊥ b)", "relative_intensity": 30, "raman_active": true, "kinetic_energy": "P 65%, S 34%", "motion": "stretches P–S antisymmetrically"}, {"frequency_cm-1": 573, "symmetry": "B (⊥ b)", "relative_intensity": 23, "raman_active": true, "kinetic_energy": "P 61%, S 38%", "motion": "stretches P–S antisymmetrically"}, {"frequency_cm-1": 575, "symmetry": "A (∥ b)", "relative_intensity": 24, "raman_active": true, "kinetic_energy": "P 60%, S 39%", "motion": "stretches P–S antisymmetrically"}, {"frequency_cm-1": 604, "symmetry": "A (∥ b)", "relative_intensity": 0, "raman_active": true, "kinetic_energy": "P 63%, S 37%", "motion": "stretches P–S antisymmetrically"}, {"frequency_cm-1": 609, "symmetry": "B (⊥ b)", "relative_intensity": 68, "raman_active": true, "kinetic_energy": "P 63%, S 37%", "motion": "stretches P–S antisymmetrically"}, {"frequency_cm-1": 657, "symmetry": "B (⊥ b)", "relative_intensity": 100, "raman_active": true, "kinetic_energy": "P 64%, S 36%", "motion": "stretches P–S antisymmetrically"}, {"frequency_cm-1": 662, "symmetry": "A (∥ b)", "relative_intensity": 23, "raman_active": true, "kinetic_energy": "P 63%, S 37%", "motion": "stretches P–S antisymmetrically"}]}, "ground_state": {"method": "r²SCAN", "program": "our DFT code", "energy_above_hull_meV_per_atom": 0, "magnetic_order_without_4f_moments": "none"}, "notes_on_the_results": {"notes": ["The Born charges, as means over directions and each element's atoms, are 1.31 for K, 3.42 for Sm, 2.09 for P and −1.48 for S. A line's dipole needn't follow from the mean Born charges, since their principal values run from 1.11 to 1.64 for K, from 2.35 to 4.17 for Sm, from 0.89 to 3.29 for P and from −2.70 to −0.72 for S."]}, "run_times": {"this_property": ["Our DFT code, r²SCAN DFPT Γ-point phonons, permittivity and Born charges with their ground state (20 atoms, 36 k-points, 144-point k-mesh for the field's response in a reduced basis): 12 min on 16 vCPUs (AMD EPYC)."]}}